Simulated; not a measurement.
{"formula": "YSc2S", "space_group": "R3m", "property": "Bader charges", "method": {"name": "r²SCAN, with Bader's analysis of the density", "program": "our DFT code", "known_error": "In our tests on over 100 crystals, our DFT code's and VASP's mean charges of an element differed by 0.01 e in the median, and by about 0.3 e at most, in perchlorates, where our DFT code's match a calculation with all the electrons."}, "notes": ["Sites are numbered by element in the order of the structure's list, and are given only where an element's atoms differ by 0.05 e or more.", "A Bader charge is not an oxidation state: in a salt it's usually smaller, and in an alloy it also counts how the atoms share the space.", "Our own script averages the atoms' charges, and gives any maximum of the density on a bond between two like atoms of a non-metal or metalloid to those atoms.", "The remaining notes are on the crystal's structure and ground state.", "r²SCAN can give a metal moments that are too large, or that the real one lacks, and can choose the wrong order."], "caution": "Some of these results are doubtful; see the notes after them.", "structure": {"cell": {"a": 3.562, "c": 25.996}, "sites": [["Y", "3a", 0, 0, 0], ["Sc", "3a", 0, 0, 0.2246], ["Sc", "3a", 0, 0, 0.4419], ["S", "3a", 0, 0, 0.8336]], "relaxed_in": "r²SCAN", "starting_structure": "a calculated one from the Alexandria database"}, "values": {"mean_charges_e": null}, "ground_state": {"method": "r²SCAN", "program": "our DFT code", "energy_above_hull_meV_per_atom": 103, "magnetic_order": "ferromagnetic", "kind_of_order_is_decided_in_this_method": false}, "notes_on_the_results": {"notes": ["A run for this analysis departs from the ground state's: a moment differs by 1.03 μB. So one of the two isn't converged, or they are in different states. For that reason its figures, which follow, don't count as the crystal's values.", "Bader charges, in e, as each element's mean: Sc +0.94 and S −1.78.", "The density has maxima away from the nuclei, whose 0.17 electrons per formula unit belong to no atom.", "Some are so faint that a small change of the density could remove them. Y has +0.08 e with them and about −0.09 without, so its charge is not settled.", "Where an element's atoms differ, their charges by site are: Sc1 +0.83 and Sc2 +1.05.", "The atoms' regions have mean volumes, in Å³, of: Y 32.1, Sc 18.3 and S 24.9.", "The remaining notes are on the crystal's structure and ground state.", "The magnetic order is undecided, since the lowest states are too close to rank with confidence."]}, "run_times": {"this_property": ["Our DFT code, r²SCAN single point with Bader charges (4 atoms, 3,136 k-points, spin-polarised): 4.7 min on 16 vCPUs (Intel Xeon)."]}}